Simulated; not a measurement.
{"formula": "Na8Sb2Se", "space_group": "Immm", "property": "Bader charges", "method": {"name": "r²SCAN+rVV10, with Bader's analysis of the density", "program": "our DFT code", "known_error": "In our tests on over 100 crystals, our DFT code's and VASP's mean charges of an element differed by 0.01 e in the median, and by about 0.3 e at most, in perchlorates, where our DFT code's match a calculation with all the electrons."}, "notes": ["A Bader charge is not an oxidation state: in a salt it's usually smaller, and in an alloy it also counts how the atoms share the space.", "Our own script averages the atoms' charges, and gives any maximum of the density on a bond between two like atoms of a non-metal or metalloid to those atoms.", "The values leave out spin–orbit coupling.", "The remaining notes are on the crystal's structure and ground state.", "Without spin–orbit coupling, a narrow gap in r²SCAN+rVV10 of a compound of Sb, Te, Hg or Tl can be too wide as well as too narrow."], "structure": {"cell": {"a": 5.249, "b": 6.93, "c": 15.88}, "sites": [["Na", "4g", 0, 0.2607, 0], ["Na", "4i", 0, 0, 0.1982], ["Na", "8l", 0, 0.2434, 0.3582], ["Sb", "4j", 0.5, 0, 0.3251], ["Se", "2b", 0, 0.5, 0.5]], "relaxed_in": "r²SCAN+rVV10", "starting_structure": "a calculated one from the Alexandria database"}, "values": {"mean_charges_e": {"Na": 0.79, "Sb": -2.29, "Se": -1.73}, "mean_basin_volumes_Å3": {"Na": 11.2, "Sb": 70.7, "Se": 57.6}}, "ground_state": {"method": "r²SCAN+rVV10", "program": "our DFT code", "energy_above_hull_meV_per_atom": 29, "magnetic_order": "none"}, "run_times": {"this_property": ["Our DFT code, r²SCAN+rVV10 single point with Bader charges (11 atoms, 144 k-points): 49 s on 4 vCPUs (Intel Xeon)."]}}